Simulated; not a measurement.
{"material": "amorphous Si₃N₄", "defect": "Cr in place of Si", "method": "These results are calculated by density functional theory, in the hybrid HSE06 unless a key names another functional. The film is modelled by 6 periodic cells, with no surface, which were chosen from 32 for a low energy, a wide gap and few dangling bonds. First learned NEP potentials quenched them from the melt at about 20 K/ps and a chosen density, with springs against gas molecules, and the learned PET-MAD-S 1.6 annealed those. r²SCAN then aged each by keeping whichever of over 100 local disturbances lowered it, and r²SCAN+rVV10 relaxed it to zero stress. Plain r²SCAN then relaxed its atoms once more. Each site is a random Si atom of a cell. The film only relaxes about the defect, and isn't melted or annealed with it, so an impurity that was there during growth may be bonded otherwise. Our plane-wave PAW DFT code relaxed each charge at fixed volume and spin, first in r²SCAN (500 eV) from distorted starts and from the neighbouring charges' structures, and then in HSE06 (450 eV) from the best of those, at Γ. Spin–orbit coupling and zero-point motion are left out. Charged cells have Kumagai and Oba's correction, and vertical levels that of Gake et al., both in our own code, with the film's dielectric constants from perturbation theory in r²SCAN, at Γ in one to three of its cells.", "known_error": "In our tests, mostly on vacancies, H and main-group guests in oxides and nitrides, a site's thermodynamic level in HSE06 moved by 0.05 eV in VASP at the same structures (root mean square), by 0.2 in a cell four times as large, and by 0.2 with 60% more starts, which moved a mean of six sites by 0.1. Most hardly moved, and a few by 1 eV or more. Those starts moved HSE06's vertical levels by 0.4 eV, and formation energies in both HSE06 and r²SCAN by 0.2, apart from two sites in Si₃N₄. Where we compared them, HSE06's gaps of such cells lay from about 1.5 eV under measured ones (SiO₂ and AlN) to about 1 over (Nb₂O₅), so whether a level near an edge is in a real film's gap isn't settled.", "check_against_measurements": "We found no measured level of an identified defect in an amorphous nitride. In HSE06, eleven vertical levels in amorphous oxides were 0.9 eV from measured absorption, photoemission and detrapping energies (root mean square), which misses our bar of 0.6, though an absorption also has the attraction that these leave out. The error in a change was 1.2 eV, against 2.1 for predicting none. HSE06's thermodynamic levels in two silicate glasses failed against redox potentials in melts: under 80% of pairs were in order, and changes were worse than predicting none. A melt compensates each charge and these cells don't, and the errors follow the defect's charge, by about 1 eV for each unit.", "definitions": "A level is the Fermi level at which two relaxed charges are equal in energy, whatever barrier lies between them. A vertical level keeps the atoms of its first charge, and has no attraction between electron and hole. Each method's edges are its own highest filled and lowest empty levels of the same cell with nothing added. They can be tail states, and they and the film's own traps can lie on the miscoordinated atoms that a fast quench leaves. U is the level at which a charge gains an electron less that at which it loses one. It is given only at sites where every carrier is on or beside the defect, and the spin on the Cr changes in both steps with no bond between anions made or broken, so its mean needn't be the difference of the mean levels. A carrier counts as spread if under about half of it lies in a sphere of 15 atoms' volume. So small a cell can't hold a shallow, hydrogen-like state. A state with no unpaired electron is spin-restricted. Each method has its own state of each charge, which is the lowest that it found, except that one with a spread carrier has to be 0.7 eV lower to count, and one with a carrier trapped elsewhere 0.5 eV. Charges that weren't tried can be lower, as the film itself can trap further carriers. A bond is any contact within 0.45 Å of the covalent radii's sum that no third atom bridges at over 80°. Formation energies have the Fermi level at the method's own valence edge, and exchange atoms with bcc Cr and Si. They leave out what the glass itself gained, where undoing the defect shows a gain. If the Cr held all the change, its formal valence would be the charge plus 4. An atom's spin or share is that in its Voronoi cell.", "charges_tried": ["+2", "+1", "0", "−1", "−2"], "site": "4 of 6", "place_angstrom": [3.44, 8.7, 9.91], "bonds_of_the_Si_that_was_there_in_r2scan": "N at 1.67, N at 1.69, N at 1.74, N at 1.78 Å", "the_host_cells_atoms_by_number_of_bonds_in_r2scan": {"N": {"2": 3, "3": 56, "4": 5}, "Si": {"4": 46, "5": 2}}, "structure_before_relaxing_made_from_the_r2scan_host": {"lattice_angstrom": [[10.895, -0.11, -0.23], [-0.111, 10.593, 0.037], [-0.231, 0.037, 10.568]], "positions_angstrom": {"N1": [8.18, 4.23, 0.93], "N2": [6.52, 0.1, 9.46], "N3": [7.82, 9.2, 4.79], "N4": [3.16, 2.53, 0.58], "N5": [0.16, 4.86, 8.09], "N6": [5.73, 0.32, 6.84], "N7": [5.23, 3.56, 2.25], "N8": [5.9, 0.13, 4.06], "N9": [1.57, 10.33, 7.78], "N10": [7.11, 6.58, 0.59], "N11": [5.29, 4.15, 7.15], "N12": [2.09, 9.65, 10.44], "N13": [7.27, 9.54, 2.02], "N14": [4.32, 7.58, 6.56], "N15": [3.23, 3.65, 5.17], "N16": [2.48, 4.24, 2.72], "N17": [7.47, 2.34, 8.16], "N18": [1.25, 0.19, 2.22], "N19": [9.86, 2.35, 6.88], "N20": [9.54, 6.27, 9.98], "N21": [8.59, 1.46, 0.4], "N22": [4.88, 6.47, 9.06], "N23": [1.02, 7.09, 6.51], "N24": [9.58, 3.28, 4.01], "N25": [4.81, 5.26, 4.49], "N26": [6.9, 1.74, 2.34], "N27": [1.92, 1.7, 6.45], "N28": [6.91, 8.38, 7.76], "N29": [8.71, 10.39, 7.96], "N30": [4.51, 9.2, 8.72], "N31": [4.66, 8.19, 0.63], "N32": [4.71, 6.1, 1.79], "N33": [8.92, 7.16, 2.11], "N34": [7.29, 5.13, 8.63], "N35": [2.18, 9.92, 4.8], "N36": [9.76, 3.53, 9.56], "N37": [10.87, 2.75, 1.55], "N38": [7.17, 5.26, 3.31], "N39": [8.37, 8.78, 10.25], "N40": [5.85, 2.62, 10.38], "N41": [7.79, 4.11, 5.99], "N42": [1.22, 1.8, 4.05], "N43": [1.27, 2.48, 8.97], "N44": [5.33, 8.03, 3.6], "N45": [9.33, 7.93, 6.5], "N46": [3.6, 4.05, 9.38], "N47": [-0.28, 8.82, 8.97], "N48": [2.66, 8.55, 2.48], "N49": [1.31, 4.8, 0.21], "N50": [10.42, 10.21, 5.78], "N51": [2.99, 6.85, 4.39], "N52": [9.47, 0.51, 3.03], "N53": [5.72, 2.46, 4.88], "N54": [2.82, 5.52, 7.28], "N55": [0.02, 5.5, 2.73], "N56": [2.38, 7.81, 8.79], "N57": [3.78, 1.49, 3.0], "N58": [8.13, 1.24, 5.53], "N59": [3.88, 1.31, 8.79], "N60": [9.49, 5.95, 4.81], "N61": [0.95, 4.51, 5.32], "N62": [0.29, 7.95, 4.06], "N63": [0.25, 8.2, 1.18], "N64": [6.75, 6.78, 5.57], "Si65": [7.53, 9.54, 8.91], "Si66": [2.08, 3.61, 10.06], "Si67": [6.29, 0.96, 5.51], "Si68": [5.5, 5.11, 2.94], "Si69": [5.27, 7.87, 7.98], "Si70": [10.62, 7.15, 2.35], "Si71": [8.03, 5.71, 1.96], "Si72": [4.94, 7.01, 5.02], "Si73": [5.34, 6.65, 0.23], "Si74": [1.35, 0.1, 6.06], "Si75": [7.65, 8.09, 6.18], "Si76": [7.79, 5.53, 4.99], "Si77": [4.2, 5.05, 8.19], "Si78": [5.13, 0.16, 8.33], "Si79": [10.46, 7.28, 5.35], "Si80": [6.63, 3.06, 1.33], "Si81": [-0.21, 3.17, 8.38], "Si82": [4.85, 3.74, 5.55], "Si83": [8.1, 0.59, 1.91], "Si84": [1.75, 2.88, 5.28], "Si85": [2.38, 0.58, 3.5], "Si86": [2.02, 8.28, 4.08], "Si87": [7.11, 1.65, 9.69], "Si88": [10.62, 5.05, 9.49], "Si89": [6.99, 3.97, 7.55], "Si90": [8.9, 2.9, 5.45], "Si91": [9.89, 9.35, 7.28], "Si92": [9.53, 2.9, 0.5], "Si93": [7.93, 5.56, 10.0], "Si94": [7.91, 8.21, 1.15], "Si95": [9.12, -0.08, 4.68], "Si96": [0.98, 4.37, 1.87], "Si97": [1.35, 9.15, 8.96], "Si98": [4.19, 7.75, 2.26], "Si99": [2.68, 7.22, 7.19], "Si100": [3.54, 2.98, 2.14], "Si101": [11.0, 1.32, 2.58], "Si102": [2.93, 5.1, 4.26], "Si103": [5.48, 1.63, 3.37], "Si104": [6.51, 9.3, 3.63], "Si105": [1.56, 9.36, 1.39], "Si106": [1.18, 5.39, 6.84], "Si107": [2.27, 1.35, 8.1], "Si108": [10.42, 4.69, 4.07], "Si109": [8.53, 1.32, 7.27], "Si110": [9.9, 7.98, 10.1], "Si111": [4.21, 2.55, 9.93], "Cr112": [3.44, 8.7, 9.91]}}, "gap_in_hse06_ev": 4.14, "gap_in_r2scan_ev": 3.26, "levels": [{"charges": "+2/+1", "above_valence_edge_in_hse06_ev": -0.1, "below_conduction_edge_in_hse06_ev": 4.24, "above_valence_edge_in_r2scan_ev": -0.46, "notes_on_hse06": ["Here it lies below the valence edge, so charge +2 is at best metastable."]}, {"charges": "+1/0", "above_valence_edge_in_hse06_ev": 1.29, "below_conduction_edge_in_hse06_ev": 2.85, "above_valence_edge_in_r2scan_ev": 0.52}, {"charges": "0/−1", "above_valence_edge_in_hse06_ev": 2.04, "below_conduction_edge_in_hse06_ev": 2.1, "above_valence_edge_in_r2scan_ev": 1.75}, {"charges": "−1/−2", "above_valence_edge_in_hse06_ev": 2.9, "below_conduction_edge_in_hse06_ev": 1.24, "above_valence_edge_in_r2scan_ev": 2.24, "notes_on_hse06": ["Here a carrier lies mainly on the film's atoms beyond the defect's first neighbours at charge −2, in a trap that the film has anyway or that the defect made."]}], "vertical_levels": [{"from_charge": "+2", "to_charge": "+1", "above_valence_edge_in_hse06_ev": 0.69, "below_conduction_edge_in_hse06_ev": 3.45}, {"from_charge": "+1", "to_charge": "0", "above_valence_edge_in_hse06_ev": 3.08, "below_conduction_edge_in_hse06_ev": 1.06}, {"from_charge": "0", "to_charge": "−1", "above_valence_edge_in_hse06_ev": 3.0, "below_conduction_edge_in_hse06_ev": 1.14}, {"from_charge": "−1", "to_charge": "0", "above_valence_edge_in_hse06_ev": 1.1, "below_conduction_edge_in_hse06_ev": 3.03}], "states_in_hse06": [{"charge": "+2", "unpaired_electrons": 2, "formation_energy_in_r2scan_ev": 2.39, "correction_included_in_hse06_ev": 0.94, "bonds_of_the_added_Cr": "N at 1.80, N at 1.80, N at 1.85, N at 2.02, N at 2.22 Å", "new_bonds_between_anions": ["N30–N56 at 1.44 Å"], "atoms_with_most_spin": [{"atom": "Cr112", "spin": 2.16}, {"atom": "N12", "spin": -0.11, "from_the_added_atom_angstrom": 1.8, "bonds": "Si at 1.72, Si at 1.75, Cr at 1.80 Å"}], "other_minima": [{"uncorrected_energy_over_this_in_hse06_ev": 0.55, "unpaired_electrons": 2}, {"uncorrected_energy_over_this_in_hse06_ev": 1.03, "unpaired_electrons": 0}], "unpaired_electrons_tried_in_either_method": [0, 2], "starts": {"HSE06": 3, "r²SCAN": 13}, "largest_force_ev_per_angstrom": 0.022, "relaxed_positions_of_atoms_that_moved_over_0.15_angstrom": {"N2": [6.36, -0.03, 9.38], "N6": [5.59, 0.27, 6.77], "N9": [1.28, 10.52, 7.8], "N12": [2.11, 9.3, 10.4], "N14": [4.58, 7.42, 6.44], "N22": [4.75, 6.58, 9.16], "N30": [4.12, 9.05, 8.36], "N31": [4.93, 8.26, 0.69], "N34": [7.11, 5.1, 8.72], "N47": [-0.14, 8.71, 8.94], "N51": [2.81, 6.92, 4.69], "N56": [2.87, 8.44, 8.0], "N64": [6.95, 6.76, 5.56], "Si69": [5.34, 7.75, 7.9], "Si72": [5.33, 6.95, 5.0], "Si73": [5.46, 6.65, 0.32], "Si78": [4.98, 0.15, 8.24], "Si87": [7.0, 1.55, 9.67], "Si97": [1.45, 9.22, 8.82], "Si99": [2.83, 7.2, 6.54], "Cr112": [3.5, 8.25, 9.92]}}, {"charge": "+1", "unpaired_electrons": 3, "carriers": "on or beside the defect", "lowest_of_the_charges_tried_at_fermi_levels": "below 1.29 eV", "formation_energy_in_r2scan_ev": 1.93, "correction_included_in_hse06_ev": 0.25, "bonds_of_the_added_Cr": "N at 1.88, N at 1.90, N at 1.93, N at 2.03, N at 2.19 Å", "new_bonds_between_anions": ["N30–N56 at 1.47 Å"], "atoms_with_most_spin": [{"atom": "Cr112", "spin": 2.84}], "other_minima": [{"uncorrected_energy_over_this_in_hse06_ev": 0.58, "unpaired_electrons": 1}], "unpaired_electrons_tried_in_either_method": [1, 3], "starts": {"HSE06": 2, "r²SCAN": 19}, "largest_force_ev_per_angstrom": 0.022, "relaxed_positions_of_atoms_that_moved_over_0.15_angstrom": {"N2": [6.37, -0.03, 9.37], "N6": [5.58, 0.29, 6.78], "N9": [1.2, 10.51, 7.8], "N12": [2.1, 9.41, 10.4], "N14": [4.58, 7.41, 6.44], "N22": [4.79, 6.56, 9.15], "N30": [4.13, 9.03, 8.36], "N31": [4.95, 8.28, 0.71], "N34": [7.16, 5.1, 8.71], "N47": [-0.15, 8.69, 8.95], "N51": [2.81, 6.92, 4.69], "N56": [2.84, 8.46, 7.97], "N64": [6.96, 6.76, 5.55], "Si72": [5.33, 6.95, 5.0], "Si73": [5.47, 6.69, 0.34], "Si74": [1.27, 0.21, 5.98], "Si78": [4.96, 0.11, 8.25], "Si87": [6.99, 1.54, 9.66], "Si91": [10.03, 9.43, 7.3], "Si97": [1.45, 9.24, 8.87], "Si98": [4.33, 7.83, 2.25], "Si99": [2.82, 7.22, 6.56], "Si107": [2.14, 1.43, 8.09], "Cr112": [3.45, 8.14, 9.88]}}, {"charge": "0", "unpaired_electrons": 2, "carriers": "on or beside the defect", "lowest_of_the_charges_tried_at_fermi_levels": "above 1.29 eV and below 2.04 eV", "formation_energy_in_r2scan_ev": 2.45, "bonds_of_the_added_Cr": "N at 1.72, N at 1.85, N at 1.86, N at 1.94, N at 2.35 Å", "atoms_with_most_spin": [{"atom": "Cr112", "spin": 1.97}], "other_minima": [{"uncorrected_energy_over_this_in_hse06_ev": 1.69, "unpaired_electrons": 2}], "unpaired_electrons_tried_in_either_method": [0, 2], "starts": {"HSE06": 2, "r²SCAN": 14}, "largest_force_ev_per_angstrom": 0.023, "relaxed_positions_of_atoms_that_moved_over_0.15_angstrom": {"N31": [4.85, 8.26, 0.73], "N56": [2.28, 7.79, 8.6], "Cr112": [3.52, 8.43, 9.81]}}, {"charge": "−1", "unpaired_electrons": 3, "carriers": "on or beside the defect", "lowest_of_the_charges_tried_at_fermi_levels": "above 2.04 eV and below 2.90 eV", "formation_energy_in_r2scan_ev": 4.19, "correction_included_in_hse06_ev": 0.16, "bonds_of_the_added_Cr": "N at 1.84, N at 1.90, N at 1.96, N at 1.98, N at 2.31 Å", "atoms_with_most_spin": [{"atom": "Cr112", "spin": 2.75}], "unpaired_electrons_tried_in_either_method": [1, 3], "starts": {"HSE06": 1, "r²SCAN": 16}, "largest_force_ev_per_angstrom": 0.017, "relaxed_positions_of_atoms_that_moved_over_0.15_angstrom": {"N22": [4.79, 6.58, 9.14], "N23": [0.99, 7.0, 6.38], "N31": [5.03, 8.32, 0.77], "N56": [2.24, 7.8, 8.5], "Si98": [4.32, 7.84, 2.25], "Si99": [2.66, 7.19, 7.0], "Cr112": [3.45, 8.31, 9.88]}}, {"charge": "−2", "unpaired_electrons": 4, "carriers": "some trapped elsewhere in the film", "lowest_of_the_charges_tried_at_fermi_levels": "above 2.90 eV", "formation_energy_in_r2scan_ev": 6.44, "correction_included_in_hse06_ev": 0.55, "bonds_of_the_added_Cr": "N at 1.85, N at 1.91, N at 1.96, N at 1.97, N at 2.30 Å", "atoms_with_most_spin": [{"atom": "Cr112", "spin": 2.76}, {"atom": "Si80", "spin": 0.45, "from_the_added_atom_angstrom": 6.2, "bonds": "N at 1.70, N at 1.70, N at 1.76 Å"}, {"atom": "N1", "spin": 0.14, "from_the_added_atom_angstrom": 6.4, "bonds": "Si at 1.72, Si at 1.77, Si at 1.81 Å"}], "other_minima": [{"uncorrected_energy_over_this_in_hse06_ev": 0.0, "unpaired_electrons": 2}, {"uncorrected_energy_over_this_in_hse06_ev": 0.72, "unpaired_electrons": 4, "carriers": "on or beside the defect"}, {"uncorrected_energy_over_this_in_hse06_ev": 0.9, "unpaired_electrons": 2, "carriers": "on or beside the defect"}], "unpaired_electrons_tried_in_either_method": [0, 2, 4], "starts": {"HSE06": 5, "r²SCAN": 18}, "largest_force_ev_per_angstrom": 0.03, "relaxed_positions_of_atoms_that_moved_over_0.15_angstrom": {"N1": [8.61, 4.44, 0.85], "N7": [5.06, 3.41, 2.45], "N20": [9.6, 6.34, 9.81], "N23": [1.01, 7.0, 6.36], "N31": [5.0, 8.26, 0.78], "N56": [2.24, 7.8, 8.5], "Si72": [5.09, 6.98, 5.02], "Si73": [5.47, 6.68, 0.32], "Si80": [6.44, 3.09, 1.41], "Si99": [2.68, 7.19, 7.0], "Si100": [3.43, 2.89, 2.19], "Cr112": [3.46, 8.27, 9.89]}}]}